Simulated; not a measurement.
{"material": "amorphous SiO₂/largely crystalline HfO₂ with an oxide layer of 50% B and 50% P", "family": "dipole layers between amorphous silica and largely crystalline hafnia", "design": {"dopant": "P", "codopant": "B", "share": 50}, "added_cations_1e14_per_cm2": {"B": 3.63, "P": 3.63}, "method": "Learned potentials made this structure. NEP89 quenched the two films, and PET-MAD relaxed them, and then, with every mass set to 25 u, melted the middle of the stack at 5000 K, held it at 3200 K for 4.5 ps, cooled it to 1400 K in 9 ps and then to 100 K, and relaxed it. r²SCAN at 500 eV (PAW, Γ point, dipole correction) then relaxed it for up to 12 steps, towards 0.12 eV/Å. Atoms tagged 0 stayed where the potentials put them, and those tagged 2 moved as one body. The undoped stacks' and crystalline oxides' values were calculated beforehand in the DFT code, with the same PAW files. A threshold shift is the vacuum step of a blank, which is the same stack with a layer of HfO₂, less this stack's. In trials with P alone, no chain of bonds joined the silica to the hafnia in 3 of 16 cells. The shift of such a cell is that of two separate faces with the oxide between them, and not of a bonded gate stack.", "check_against_measurements": "This method missed its check: for six elements, differences between mean shifts were 0.32 V off, where 0.25 was allowed and predicting no change gives 0.44. That supports a large change's direction, and not its size. The other quantities are unchecked. No measured shift was compared for B. No measured shift was compared for P.", "limits": "There is no silicon channel, gate metal or fixed charge, and the layer was put at the interface by hand. The potentials have no explicit long-range electrostatics. PET-MAD's energies favour large dipoles more than r²SCAN's do, so it probably exaggerates differences between layers. The slab's free faces can set its gap. The melt's height is fixed by an assumed volume for each oxide, which the added thickness mostly repeats.", "note": "This is one small glass. Its step scatters from glass to glass by 0.6 to 1.2 V, depending on the layer, so only the mean of many is a prediction. A state's shares are as the DFT code divides it among the atoms, and another division would give other shares.", "zero_of_the_shifts": "The blank only adds HfO₂ to HfO₂, which should shift nothing, yet its vacuum step lies 0.26 ± 0.05 V from that of the stack with no layer, for an unknown cause. So the zero of these shifts is unsure by about that much, and those from the blank were mostly more negative than the measured ones.", "threshold_shift_of_all_cells_V": {"mean": -0.343, "standard_error": 0.113, "cells": 126, "mean_from_the_stack_with_no_layer": -0.078}, "r2SCAN": {"vacuum_step_hafnia_less_silica_eV": -1.799, "slab_gap_eV": 4.196, "highest_filled_state_shares": {"O": 0.95, "Si": 0.0, "Hf": 0.02, "P": 0.03, "B": 0.0}, "lowest_empty_state_shares": {"O": 0.4, "Si": 0.0, "Hf": 0.6, "P": 0.0, "B": 0.0}, "threshold_shift_V": 0.109, "largest_force_left_eV_per_angstrom": 0.034, "dopants": {"B": {"effective_coordination_number": 2.72, "oxygen_bond_angstrom": 1.336, "share_of_its_oxygens_on_Si": 0.0, "share_of_its_oxygens_on_Hf": 0.38}, "P": {"effective_coordination_number": 3.76, "oxygen_bond_angstrom": 1.533, "share_of_its_oxygens_on_Si": 0.13, "share_of_its_oxygens_on_Hf": 0.67}}, "Si_O_Si_bridges": 47, "oxygens_on_one_Si": 2, "O_O_bonds": 0}, "structure_from_the_learned_potentials": {"cell_angstrom": [10.5, 10.5, 29.0], "elements": "O O O O O O O O O Si O O Si Si O Si Si Si O O O O O O O Si O O O O O Si O O O O O O O O O O Si Si Si O Si O O O Si O O O Si Si O O Si Si Si O Si O Si Si O O Si O Si Si O Hf O O O O O O O Hf Hf O O O Hf Hf O Hf O O O Hf Hf O Hf O O O Hf O O O O O O Hf O O O O Hf O O Hf O Hf Hf O O O O Hf O Hf O O O O O Hf O Hf Hf O Hf Hf O Hf O Hf O O P O O P O O B O O O B O B P P O O O B O O O O O", "tags": "100100010010101110101101110110001101111000110010000000101110111110110000222121121221112121122211111112121211212221111122122112111222221221222122111111111111111111111111", "positions_angstrom": [[1.748, 1.458, 10.305], [7.977, 2.748, 6.645], [0.426, 9.484, 7.227], [2.719, 10.132, 11.978], [2.584, 2.646, 5.517], [4.185, 0.449, 5.978], [9.515, 9.741, 5.04], [1.684, 5.646, 9.707], [2.039, 4.202, 7.544], [7.746, 1.691, 7.84], [0.224, 10.424, 11.929], [6.371, 1.012, 7.384], [2.512, 0.594, 9.157], [0.568, 9.525, 5.601], [6.23, 4.096, 12.339], [5.273, 4.978, 9.438], [1.504, 6.004, 11.282], [9.56, 9.828, 8.015], [6.511, 10.132, 9.937], [1.297, 8.131, 5.103], [8.532, 6.261, 9.859], [4.124, 0.629, 9.404], [8.597, 4.931, 5.403], [9.032, 8.327, 11.659], [7.51, 2.051, 9.412], [2.493, 3.43, 13.026], [0.085, 3.268, 6.015], [7.782, 6.225, 12.336], [5.658, 6.014, 10.657], [8.351, 9.051, 7.26], [9.152, 0.88, 7.845], [5.559, 10.349, 6.636], [3.921, 2.89, 12.517], [10.446, 6.153, 11.648], [2.138, 6.81, 7.279], [2.109, 9.523, 9.522], [9.733, 9.528, 9.569], [6.025, 1.646, 11.567], [2.112, 4.791, 12.202], [9.245, 4.48, 7.987], [2.243, 1.184, 7.67], [7.773, 6.522, 7.354], [8.977, 6.73, 11.356], [2.814, 8.892, 10.89], [9.147, 3.828, 6.479], [1.614, 5.299, 5.221], [5.228, 3.038, 11.624], [8.038, 7.598, 5.018], [1.598, 0.23, 5.268], [6.657, 4.666, 8.614], [1.607, 3.85, 6.025], [4.051, 5.562, 8.537], [10.165, 6.702, 6.383], [6.602, 9.758, 5.497], [7.108, 0.99, 10.58], [1.216, 6.734, 5.944], [1.57, 2.085, 12.844], [3.786, 7.469, 14.867], [5.043, 9.775, 9.41], [2.69, 1.112, 6.1], [6.292, 5.686, 12.119], [2.224, 7.485, 11.441], [9.465, 9.789, 11.146], [4.366, 8.689, 10.414], [1.572, 0.817, 11.815], [8.066, 5.465, 8.535], [4.81, 3.593, 10.151], [8.353, 0.426, 11.418], [8.619, 6.443, 5.982], [5.19, 9.317, 7.868], [2.451, 5.576, 8.292], [8.099, 9.102, 5.648], [5.566, 3.945, 22.165], [4.097, 7.446, 23.552], [2.801, 2.198, 23.927], [1.487, 7.417, 18.26], [5.243, 9.195, 23.978], [6.937, 5.684, 20.425], [9.737, 1.804, 20.146], [8.096, 3.947, 21.975], [4.156, 5.637, 19.416], [6.683, 5.695, 22.456], [1.432, 2.198, 22.452], [1.78, 2.17, 20.383], [1.673, 5.851, 20.328], [6.162, 8.266, 14.362], [1.434, 9.197, 22.45], [0.391, 5.521, 18.527], [10.495, 2.195, 23.979], [3.171, 0.576, 19.846], [5.585, 9.676, 16.18], [2.802, 9.2, 23.925], [2.8, 5.701, 23.926], [4.097, 0.445, 23.555], [7.961, 4.016, 19.689], [4.23, 2.253, 19.757], [2.334, 8.103, 16.307], [7.271, 0.064, 18.055], [9.275, 9.01, 19.558], [5.768, 6.198, 15.746], [5.598, 9.138, 18.498], [2.847, 7.447, 21.968], [9.344, 6.013, 19.641], [5.242, 5.694, 23.978], [4.327, 0.244, 17.891], [8.051, 5.698, 23.931], [7.125, 2.198, 20.235], [3.193, 3.892, 19.963], [0.316, 3.948, 22.166], [6.825, 9.242, 20.27], [0.318, 7.448, 22.165], [10.495, 9.197, 23.978], [9.348, 7.447, 23.558], [8.228, 1.093, 16.06], [1.644, 0.51, 18.51], [5.342, 5.67, 17.715], [3.862, 4.293, 16.86], [0.464, 9.37, 18.529], [4.096, 3.944, 23.556], [8.097, 0.447, 21.973], [9.625, 3.794, 18.452], [8.053, 2.199, 23.932], [8.098, 7.446, 21.973], [0.51, 2.249, 18.69], [3.999, 7.764, 17.8], [6.684, 2.197, 22.458], [1.663, 9.096, 20.261], [10.35, 4.847, 14.527], [6.594, 7.367, 18.319], [2.846, 0.447, 21.969], [5.569, 0.447, 22.166], [9.349, 0.445, 23.556], [0.318, 0.447, 22.162], [1.432, 5.698, 22.452], [2.946, 7.452, 19.764], [5.243, 2.196, 23.982], [6.685, 9.196, 22.455], [8.28, 0.511, 19.904], [5.571, 7.446, 22.164], [9.347, 3.946, 23.559], [8.052, 9.199, 23.93], [7.959, 7.409, 19.892], [2.844, 3.947, 21.971], [10.494, 5.697, 23.98], [0.365, 5.791, 15.512], [7.041, 10.404, 14.38], [9.523, 0.615, 17.959], [5.196, 7.036, 14.62], [1.617, 5.115, 16.439], [6.686, 4.382, 18.2], [8.313, 0.542, 17.282], [3.12, 9.942, 15.845], [0.719, 9.163, 16.629], [2.734, 3.85, 14.605], [7.727, 1.007, 14.813], [10.006, 6.153, 16.753], [8.624, 2.644, 12.983], [2.571, 3.827, 16.158], [4.302, 0.274, 16.318], [1.665, 3.956, 18.717], [5.282, 6.317, 13.257], [4.641, 1.511, 15.625], [6.279, 9.476, 14.983], [1.869, 2.593, 16.628], [8.02, 2.019, 13.953], [1.129, 7.036, 15.03], [9.139, 3.228, 12.043], [4.212, 9.216, 19.953]]}, "structure_after_r2SCAN": {"cell_angstrom": [10.5, 10.5, 29.0], "elements": "O O O O O O O O O Si O O Si Si O Si Si Si O O O O O O O Si O O O O O Si O O O O O O O O O O Si Si Si O Si O O O Si O O O Si Si O O Si Si Si O Si O Si Si O O Si O Si Si O Hf O O O O O O O Hf Hf O O O Hf Hf O Hf O O O Hf Hf O Hf O O O Hf O O O O O O Hf O O O O Hf O O Hf O Hf Hf O O O O Hf O Hf O O O O O Hf O Hf Hf O Hf Hf O Hf O Hf O O P O O P O O B O O O B O B P P O O O B O O O O O", "tags": "100100010010101110101101110110001101111000110010000000101110111110110000222121121221112121122211111112121211212221111122122112111222221221222122111111111111111111111111", "positions_angstrom": [[1.737, 1.46, 10.291], [7.977, 2.748, 6.645], [0.426, 9.484, 7.227], [2.707, 10.15, 11.977], [2.584, 2.646, 5.517], [4.185, 0.449, 5.978], [9.515, 9.741, 5.04], [1.648, 5.69, 9.673], [2.039, 4.202, 7.544], [7.746, 1.691, 7.84], [0.215, 10.415, 11.918], [6.371, 1.012, 7.384], [2.514, 0.599, 9.152], [0.568, 9.525, 5.601], [6.135, 4.169, 12.359], [5.276, 4.985, 9.414], [1.477, 6.048, 11.24], [9.56, 9.828, 8.015], [6.509, 10.158, 9.943], [1.297, 8.131, 5.103], [8.518, 6.287, 9.846], [4.124, 0.642, 9.402], [8.597, 4.931, 5.403], [8.966, 8.362, 11.654], [7.501, 2.076, 9.4], [2.444, 3.453, 12.932], [0.085, 3.268, 6.015], [7.757, 6.242, 12.32], [5.665, 6.048, 10.598], [8.351, 9.051, 7.26], [9.152, 0.88, 7.845], [5.559, 10.349, 6.636], [3.87, 2.875, 12.471], [10.431, 6.225, 11.618], [2.138, 6.81, 7.279], [2.115, 9.53, 9.515], [9.731, 9.53, 9.57], [6.028, 1.7, 11.558], [2.079, 4.803, 12.107], [9.245, 4.48, 7.987], [2.243, 1.184, 7.67], [7.773, 6.522, 7.354], [8.948, 6.764, 11.34], [2.816, 8.911, 10.884], [9.147, 3.828, 6.479], [1.614, 5.299, 5.221], [5.196, 3.07, 11.615], [8.038, 7.598, 5.018], [1.598, 0.23, 5.268], [6.657, 4.666, 8.614], [1.607, 3.85, 6.025], [4.051, 5.562, 8.537], [10.165, 6.702, 6.383], [6.602, 9.758, 5.497], [7.101, 1.025, 10.569], [1.216, 6.734, 5.944], [1.512, 2.112, 12.806], [3.731, 7.73, 14.641], [5.046, 9.791, 9.407], [2.69, 1.112, 6.1], [6.26, 5.745, 12.069], [2.229, 7.503, 11.43], [9.442, 9.81, 11.136], [4.371, 8.712, 10.422], [1.549, 0.823, 11.796], [8.066, 5.465, 8.535], [4.8, 3.615, 10.141], [8.358, 0.478, 11.403], [8.619, 6.443, 5.982], [5.19, 9.317, 7.868], [2.451, 5.576, 8.292], [8.099, 9.102, 5.648], [5.475, 4.182, 21.903], [4.005, 7.683, 23.291], [2.71, 2.436, 23.666], [1.404, 7.656, 17.999], [5.152, 9.432, 23.716], [6.838, 5.911, 20.161], [9.612, 2.071, 19.886], [8.005, 4.184, 21.713], [4.065, 5.887, 19.204], [6.592, 5.932, 22.194], [1.341, 2.436, 22.191], [1.684, 2.402, 20.126], [1.564, 6.11, 20.072], [6.125, 8.468, 14.162], [1.342, 9.434, 22.188], [0.29, 5.768, 18.278], [10.403, 2.432, 23.717], [3.067, 0.809, 19.594], [5.468, 9.924, 15.911], [2.711, 9.437, 23.663], [2.709, 5.938, 23.664], [4.005, 0.682, 23.293], [7.891, 4.245, 19.432], [4.128, 2.484, 19.513], [2.244, 8.354, 16.049], [7.177, 0.279, 17.789], [9.167, 9.232, 19.293], [5.67, 6.432, 15.579], [5.492, 9.374, 18.246], [2.755, 7.684, 21.706], [9.238, 6.243, 19.388], [5.15, 5.932, 23.716], [4.232, 0.488, 17.648], [7.96, 5.935, 23.67], [7.012, 2.433, 19.977], [3.102, 4.126, 19.706], [0.225, 4.185, 21.904], [6.721, 9.478, 20.014], [0.226, 7.685, 21.903], [10.404, 9.434, 23.716], [9.256, 7.684, 23.296], [8.176, 1.222, 15.777], [1.535, 0.728, 18.275], [5.278, 5.893, 17.527], [3.709, 4.512, 16.734], [0.36, 9.594, 18.273], [4.004, 4.182, 23.294], [8.006, 0.684, 21.712], [9.536, 4.039, 18.174], [7.962, 2.436, 23.671], [8.007, 7.683, 21.712], [0.419, 2.487, 18.43], [3.891, 8.019, 17.556], [6.593, 2.434, 22.196], [1.558, 9.328, 20.007], [10.183, 5.093, 14.322], [6.482, 7.598, 18.083], [2.755, 0.684, 21.707], [5.477, 0.684, 21.904], [9.258, 0.683, 23.295], [0.227, 0.684, 21.9], [1.34, 5.936, 22.19], [2.852, 7.692, 19.51], [5.152, 2.433, 23.721], [6.593, 9.434, 22.193], [8.17, 0.766, 19.646], [5.479, 7.683, 21.903], [9.255, 4.183, 23.298], [7.961, 9.436, 23.669], [7.86, 7.646, 19.638], [2.753, 4.184, 21.709], [10.402, 5.934, 23.718], [0.24, 6.027, 15.292], [6.876, 10.671, 14.093], [9.428, 0.837, 17.714], [5.134, 7.26, 14.429], [1.444, 5.28, 16.241], [6.61, 4.587, 17.948], [8.229, 0.737, 17.022], [3.021, 10.214, 15.602], [0.629, 9.397, 16.371], [2.644, 3.986, 14.481], [7.615, 1.225, 14.552], [9.895, 6.449, 16.518], [8.505, 2.883, 12.775], [2.443, 4.018, 16.014], [4.206, 0.535, 16.076], [1.546, 4.201, 18.511], [5.22, 6.479, 13.112], [4.543, 1.79, 15.418], [6.165, 9.716, 14.718], [1.74, 2.78, 16.486], [7.905, 2.296, 13.768], [1.077, 7.217, 14.796], [9.021, 3.416, 11.808], [4.114, 9.455, 19.712]]}, "run_times": ["melt and quench of 2 cells with the learned potential PET-MAD, 64 runs (168 atoms): 2,124 to 6,098 s each on 4 vCPUs (AMD EPYC, Intel Xeon).", "r²SCAN relaxation, 128 runs (168 atoms): 118 to 1,279 s each on 16 vCPUs (AMD EPYC, Intel Xeon).", "HSE06 single point, 4 runs (168 atoms): 417 to 1,063 s each on 16 vCPUs (AMD EPYC, Intel Xeon)."]}